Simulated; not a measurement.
{"formula": "LiBaF3", "space_group": "Pm-3m", "property": "spin–orbit splittings at the band edges", "method": {"name": "r²SCAN with spin–orbit coupling", "program": "dft", "known_error": "In our tests on 11 semiconductors with no atom heavier than tellurium, r²SCAN's split-off energies were typically 5% under the measured ones (in Carrier and Wei, arXiv:cond-mat/0403409), while its gaps are usually too narrow, and its spin splittings have had only one test against measurement (Sakano et al., arXiv:1205.3005)."}, "notes": ["The bands, and so the gap, were made self-consistent with spin–orbit coupling, with no atom moved.", "The crystal has an inversion, which with time reversal keeps every level twofold, so no band's spins are split.", "The remaining notes are on the crystal's structure and ground state.", "The gap of a halide in r²SCAN is typically 25 to 35% too narrow, by our tests."], "structure": {"cell": {"a": 3.982}, "sites": [["Li", "1a", 0, 0, 0], ["Ba", "1b", 0.5, 0.5, 0.5], ["F", "3d", 0.5, 0, 0]], "relaxed_in": "r²SCAN", "starting_structure": "a calculated one from the Materials Project"}, "values": {"r²SCAN_gap_without_the_coupling_eV": 7.4, "r²SCAN_gap_with_the_coupling_eV": 7.36, "valence_top_at": "Γ", "conduction_bottom_at": "Γ", "valence_split_off_energy_eV": 0.14, "valence_spin_splitting_meV": 0, "valence_spin_splitting_coefficient_α_eV_Å": 0, "conduction_spin_splitting_meV": 0, "conduction_spin_splitting_coefficient_α_eV_Å": 0}, "measured": ["Measured: band gap 9.8 eV.", "Measured: optical gap 10.08 eV (single crystal, VUV absorption edge)."], "ground_state": {"method": "r²SCAN", "program": "dft", "energy_above_hull_meV_per_atom": 0, "magnetic_order": "none"}, "notes_on_the_results": {"notes": ["Without the coupling, the valence edge at Γ is a threefold level. With it, the edge there is fourfold, counting spins, and a twofold level lies 140 meV lower, which is the split-off energy.", "Without the coupling, the conduction edge isn't a threefold level that lies clear of the other bands, so it gets no split-off energy."]}, "run_times": {"this_property": ["r²SCAN+SOC single point with band energies (5 atoms, 128 k-points, with a search for the band edges over many further k-points): 7 s on 4 vCPUs (AMD EPYC)."]}}